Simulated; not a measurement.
{"formula": "La2GaSe", "space_group": "Cmcm", "property": "orbital make-up of the electronic states", "method": {"name": "r²SCAN+rVV10, with Löwdin's projections of the states", "program": "our DFT code", "known_error": "In our tests on 61 crystals, our DFT code and VASP agreed within 0.05 eV on a centre and 1 point on a share nine times in ten, but another choice of orbitals often changes a share by 10 to 60% of itself, and typically moves a centre by 0.1 eV, or by 0.3 for an early metal's d and 0.7 for a metal's p."}, "notes": ["Our DFT code projects the states on free atoms' orbitals, made orthogonal by Löwdin's method, and our own script averages over energy, so counts and shares are approximate.", "A shell's centre is the mean energy of the middle 80% of its filled states, over all its element's atoms, and its marks are the means around their 10% and 90% points. Its count includes its share of the bonds, so a formally empty shell has one too.", "Energies are from the Fermi level, and states are counted down to −12 eV, or −17 for La 5d, Ga 4s, Ga 4p and Se 4p. A shell may have gaps between its marks, so its centre is a mean and needn't be a level. Weight in a distant band can pull a mark far out, and the centre too.", "Densities of states are of both spins, and are converged to about 5%, except beside narrow peaks and in dips. Those at the Fermi level are averaged over about 0.1 eV, so beside a steep edge they take in its tail.", "The rest of the states lies in shells that aren't named, such as most elements' outer s, or in no orbital, as between the atoms. Most metals' empty p shells aren't projected on, so their neighbours' counts and shares take in part of that weight.", "The d shell of La is wide enough to take in part of the neighbours' states, so its weight in the filled states and at the Fermi level can be too high.", "The f shell of La is empty in the free atom, so its count is mixed in from other states, and its weight in the filled states and at the Fermi level depends much on the projection.", "These states are calculated without spin–orbit coupling, which would split Se 4p."], "values": {"filled_shells": {"La 5d": {"electrons_per_atom": 2.1, "centre_eV": -2.2, "lower_mark_eV": null, "upper_mark_eV": -0.2}, "La 4f": {"electrons_per_atom": 0.1, "centre_eV": -1.89, "lower_mark_eV": -4.5, "upper_mark_eV": -0.2}, "Ga 4s": {"electrons_per_atom": 1.1, "centre_eV": -5.66, "lower_mark_eV": -7.3, "upper_mark_eV": -3.3}, "Ga 4p": {"electrons_per_atom": 2.2, "centre_eV": -1.4, "lower_mark_eV": -6.0, "upper_mark_eV": -0.3}, "Se 4p": {"electrons_per_atom": 4.5, "centre_eV": -4.26, "lower_mark_eV": -5.0, "upper_mark_eV": -3.6}}, "states_at_the_fermi_level_per_eV_per_atom": 0.56, "mean_states_per_eV_per_atom_in_ranges_from_the_fermi_level": {"−1.5 to 0 eV": 0.73, "−0.3 to 0 eV": 0.85, "0 to 0.3 eV": 0.47, "0 to 1.5 eV": 0.99}, "shares_at_the_fermi_level_percent": {"La 5d": 70, "Ga 4p": 14, "La 4f": 8, "Se 4p": 2, "Ga 4s": 1, "the rest": 5}, "states_at_the_fermi_level_per_eV_per_atom_of_its_element": {"La 5d": 0.79, "La 4f": 0.086, "Ga 4s": 0.02, "Ga 4p": 0.31, "Se 4p": 0.036}}, "structure": {"cell": {"a": 4.463, "b": 23.947, "c": 4.243}, "sites": [["La", "4c", 0, 0.0656, 0.25], ["La", "4c", 0, 0.3169, 0.25], ["Ga", "4c", 0, 0.4654, 0.25], ["Se", "4c", 0, 0.1912, 0.25]], "relaxed_in": "r²SCAN+rVV10", "starting_structure": "a calculated one from the Alexandria database"}, "ground_state": {"method": "r²SCAN+rVV10", "program": "our DFT code", "energy_above_hull_meV_per_atom": 32, "magnetic_order": "none"}, "notes_on_the_results": {"notes": ["Part of La 5d lies far down, among the s bands, which pull its lower mark down to −7.0 eV, so that isn't given as a value.", "Within 1.5 eV of the Fermi level the density of states, per eV and atom and averaged over about 0.1 eV, is highest (4.22) at the upper end of that range. Within 1.5 eV of the Fermi level it is lowest (0.32) at the lower end of that range."]}, "run_times": {"this_property": ["Our DFT code, r²SCAN+rVV10 single point with density of states (8 atoms, 576 k-points, 3,600-point k-mesh for the density of states): 64 s on 16 vCPUs (AMD EPYC)."]}}